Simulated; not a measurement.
{"formula": "Tl2CeBr6", "space_group": "R-3", "property": "refractive index and optical absorption", "method": {"name": "r²SCAN+rVV10 by independent particles, moved to HSE06's gap, without excitons, local fields, phonons or spin–orbit coupling", "program": "dft", "known_error": "In our tests on 54 crystals with direct gaps over 1.2 eV, it missed the refractive index measured below the gap by 3% on average, while Abbe numbers were about a quarter too high, and absorption near the edge was often only half the measured."}, "notes": ["Local fields would lower the index and the absorption most for light polarised perpendicular to its layers. In our tests on four layered semiconductors, that index less the one within the layers was 0.2 to 0.6 too high, so a large birefringence may be half the real one, and a small one many times too small or of the wrong sign. If p, d or f levels of Tl form a band edge, spin–orbit coupling mixes them, which can brighten a weak or forbidden transition, though not one that parity forbids. r²SCAN+rVV10 misplaces the f levels of Ce, so the transitions from or to them are unreliable.", "The onsets share the error of HSE06's gap. In our three tests on gaps that end in an empty f level, HSE06 without spin–orbit coupling lay 0 to 1.1 eV above the measured optical gap.", "In our tests on five halides of Tl or Pb, HSE06's gap with the coupling was 0.4 to 1.0 eV narrower than the measured one.", "Coordinates of k are in the reciprocal axes of the conventional cell.", "The remaining notes are on the crystal's structure and ground state.", "r²SCAN leaves the 4f electron of trivalent Ce at the Fermi level, which can make an insulator a metal. A partly filled 4f shell has several states in r²SCAN, and a calculation can end in one that is up to 0.1 eV per atom above the lowest.", "Without spin–orbit coupling, the gap in r²SCAN+rVV10 of a halide of Tl or Pb is typically about 10% too narrow."], "caution": "Some of these results are doubtful; see the notes after them.", "values": {"refractive_index_at_long_wavelengths": 2.11, "electronic_permittivity": 4.46, "refractive_index_at_589_nm": 2.28, "refractive_index_at_589_nm_by_polarisation": {"across c": 2.31, "along c": 2.22}, "birefringence_at_long_wavelengths": 0.063, "birefringence_at_589_nm": 0.087, "abbe_number": null, "onset_of_direct_absorption_at_1_per_μm_eV": 2.54, "onset_above_band_gap_eV": 0.17, "onset_of_direct_absorption_at_10_per_μm_eV": 2.78, "direct_absorption_at_589_nm_per_μm": 0, "efficiency_of_an_ideal_solar_cell_0.5_μm_thick_by_direct_absorption_percent": 11.5}, "structure": {"cell": {"a": 7.719, "c": 17.851}, "sites": [["Tl", "6c", 0, 0, 0.2734], ["Ce", "3a", 0, 0, 0], ["Br", "18f", 0.092, 0.3349, 0.086]], "relaxed_in": "r²SCAN+rVV10", "starting_structure": "a calculated one, made by putting other elements into a structure from the Materials Project or the Crystallography Open Database and relaxing it with the learned potential PET-OMat"}, "ground_state": {"method": "r²SCAN+rVV10", "program": "dft", "energy_above_hull_meV_per_atom": 18, "magnetic_order": "none"}, "notes_on_the_results": {"notes": ["Every transition is moved up by 1.03 eV, which makes the least direct gap 2.38 eV, as in HSE06. That is also its band gap, to within 0.02 eV.", "The transition across r²SCAN+rVV10's least direct gap, at a point near k = (0, 0.2, 1), is forbidden or nearly so: its Kane energy 2|p|²/m is under 0.01 eV. No transition at that point up to 3.0 eV higher has a mean Kane energy of 1 eV.", "The polarisations' onsets lie close together: their spread, from where one reaches 1 per μm to where all do, is 0.04 eV.", "Up to 9 eV, the mean ε₂, smoothed by 0.1 eV, has peaks of 2.5 at 3.2 eV, 1.9 at 4.7 eV and 7.2 at 7.0 eV.", "The mean index rises by 0.3446 from 656 to 486 nm, for an Abbe number of 3.7, which doesn't count, since the crystal absorbs at or near those wavelengths.", "Sunlight (AM1.5G) offers 7.9 mA/cm² above the band gap of 2.37 eV, of which a film 500 nm thick on a mirror, with no reflection at its front, absorbs 6.1. With only the radiative loss of a perfect absorber with that gap, a film's efficiency would be 11.5%.", "Spin–orbit coupling, which is left out, narrows the least direct gap by 0.13 eV, and may move the onsets by as much.", "The remaining notes are on the crystal's structure and ground state.", "The crystal's relaxation moved far from the starting structure.", "Another structure of this formula, one from Alexandria in space group P2_1/c, lies 10 meV per atom below the crystal.", "Its Ce comes out tetravalent, with no moment, which is doubtful in a compound without N, O, F or Cl: in our tests Ce was trivalent in all 30 such compounds that had a gap and a measured structure, though most of their formulas ask for that. So the real crystal, if it exists, may have moments on Ce, and then a narrower gap or none, whatever the method's usual error."]}, "run_times": {"this_property": ["HSE06 single point with band energies (9 atoms, 4×4×4 k-mesh, bands at 2 k-points): 66 s on 16 vCPUs (AMD EPYC).", "r²SCAN+rVV10 single point with independent-particle optics (9 atoms, 4×4×4 k-mesh, 105 bands, k·p interpolation between the k-points): 37 s on 4 vCPUs (AMD EPYC).", "r²SCAN+rVV10 single point with independent-particle optics (9 atoms, 4×4×4 k-mesh, 1 k-point for the optics, 28 empty bands): 30 s on 4 vCPUs (AMD EPYC).", "Together these used 22 vCPU-minutes."]}}